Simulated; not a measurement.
{"formula": "KNa2AgO2", "space_group": "Pnnm", "property": "orbital make-up of the electronic states", "method": {"name": "r²SCAN, with Löwdin's projections of the states", "program": "our DFT code", "known_error": "In our tests on 61 crystals, our DFT code and VASP agreed within 0.05 eV on a centre and 1 point on a share nine times in ten, but another choice of orbitals often changes a share by 10 to 60% of itself, and typically moves a centre by 0.1 eV, or by 0.3 for an early metal's d and 0.7 for a metal's p."}, "notes": ["Our DFT code projects the states on free atoms' orbitals, made orthogonal by Löwdin's method, and our own script averages over energy, so counts and shares are approximate.", "A shell's centre is the mean energy of the middle 80% of its filled states, over all its element's atoms, and its marks are the means around their 10% and 90% points. Its count includes its share of the bonds, so a formally empty shell has one too.", "What a shell has below the lowest energy that is counted, as in the 2s bands of N, O and F, is left out, so its count can be short.", "Energies are from the valence-band top, and states are counted down to −12 eV, or −17 for K 3p. A shell may have gaps between its marks, so its centre is a mean and needn't be a level. Weight in a distant band can pull a mark far out, and the centre too.", "The shares of the highest filled and the lowest empty state are means over any states that are degenerate with them. Those within 0.3 eV can differ, since a flatter band nearby can outweigh that state.", "The remaining notes are on the crystal's structure and ground state.", "r²SCAN puts Cu's and Ag's filled d levels too high, so such a compound's gap is typically 0.8 to 1.5 eV too narrow, and can close."], "caution": "Some of these results are doubtful; see the notes after them.", "structure": {"cell": {"a": 5.494, "b": 10.142, "c": 3.866}, "sites": [["K", "2a", 0, 0, 0], ["Na", "4g", 0.407, 0.2324, 0], ["Ag", "2c", 0, 0.5, 0], ["O", "4g", 0.2505, 0.6465, 0]], "relaxed_in": "r²SCAN", "starting_structure": "a calculated one, made by putting other elements into a structure from the Materials Project or the Crystallography Open Database and relaxing it with the learned potential PET-OMat"}, "values": {"filled_shells": {"K 3p": {"electrons_per_atom": 6.0, "centre_eV": -12.97, "lower_mark_eV": -13.2, "upper_mark_eV": -12.8}, "Ag 4d": {"electrons_per_atom": 9.6, "centre_eV": -3.39, "lower_mark_eV": -4.2, "upper_mark_eV": -1.5}, "O 2p": {"electrons_per_atom": 5.3, "centre_eV": -1.2, "lower_mark_eV": -3.5, "upper_mark_eV": -0.1}}, "shares_within_0.3_eV_of_the_valence_band_top_percent": {"O 2p": 79, "Ag 4d": 17, "the rest": 4}, "shares_within_0.3_eV_of_the_conduction_band_bottom_percent": {"O 2p": 19, "Ag 4d": 15, "the rest": 66}, "shares_of_the_highest_filled_state_percent": {"O 2p": 82, "Ag 4d": 16, "the rest": 2}, "shares_of_the_lowest_empty_state_percent": {"Ag 4d": 19, "O 2p": 17, "the rest": 64}}, "ground_state": {"method": "r²SCAN", "program": "our DFT code", "energy_above_hull_meV_per_atom": 8, "magnetic_order": "none"}, "notes_on_the_results": {"notes": ["The highest energy at which K 3p holds most of the states is −12.79 eV, and the next band begins 8.30 eV above that.", "The rest of the states lies in shells that aren't named, such as most elements' outer s, or in no orbital, as between the atoms. At the conduction-band bottom it is so large that the named shells are a poor description. Most metals' empty p shells aren't projected on, so their neighbours' counts and shares take in part of that weight."]}, "run_times": {"this_property": ["Our DFT code, r²SCAN single point with density of states (12 atoms, 105 k-points, 840-point k-mesh for the density of states): 29 s on 16 vCPUs (Intel Xeon)."]}}